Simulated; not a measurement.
{"formula": "KCoRhSe3", "space_group": "P2_1/m", "property": "magnetic ordering temperature, exchange couplings and magnons", "method": {"name": "r²SCAN linear response, with a classical Monte Carlo", "program": "The DFT code and UppASD 6.0.2"}, "notes": ["These values belong to the calculated collinear order, which may well not be the real one, and another order would have others.", "The spins are turned slightly, with all the electrons free to relax, and the energy is mapped on E = −Σ J e·e over pairs of unit vectors, so a positive J favours parallel spins.", "The model leaves out anisotropy, which can hold a collinear order against a small gain.", "The Curie–Weiss temperature is much rougher than an ordering temperature, and can have the wrong sign where couplings compete.", "A coupling's neighbours are the number of such pairs that an atom of its first site has, on average.", "With the same couplings, quantum spins S would have mean-field and Curie–Weiss temperatures (S + 1)/S times as large as these classical ones.", "An element's sites are numbered as they come in the structure.", "The remaining notes are on the crystal's structure and ground state.", "r²SCAN's large moments can open a gap in a chalcogenide or pnictide of Fe, Co or Ni that is really a metal, as FeSe is, though a real gap may also be over twice as wide.", "r²SCAN can choose the wrong magnetic order, or give one to a crystal that really has none.", "r²SCAN puts the magnetic metals Cr, Fe and Co too low in energy beside many of their compounds, so this crystal's energy above the hull may be too high."], "caution": "Some of these results are doubtful; see the notes after them.", "values": {"neel_temperature_K": null, "mean_field_temperature_K": null, "curie_weiss_temperature_K": -11, "model_keeps_the_order": false, "magnon_bandwidth_meV": null, "mean_spins_with_what_they_induce_μB": {"Co": 2.71}, "chief_couplings": [{"pair": "Co–Co", "distance_Å": 2.65, "neighbours": 1, "spins": "parallel", "J_meV": 43.1}, {"pair": "Co–Co", "distance_Å": 2.65, "neighbours": 1, "spins": "opposed", "J_meV": -30.6}, {"pair": "Co–Co", "distance_Å": 3.78, "neighbours": 2, "spins": "opposed", "J_meV": -7.1}, {"pair": "Co–Co", "distance_Å": 5.97, "neighbours": 1, "spins": "parallel", "J_meV": 2.8}, {"pair": "Co–Co", "distance_Å": 5.97, "neighbours": 1, "spins": "opposed", "J_meV": -1.9}, {"pair": "Co–Co", "distance_Å": 8.45, "neighbours": 1, "spins": "opposed", "J_meV": -0.2}, {"pair": "Co–Co", "distance_Å": 8.45, "neighbours": 1, "spins": "parallel", "J_meV": 0.0}, {"pair": "Co–Co", "distance_Å": 9.82, "neighbours": 1, "spins": "opposed", "J_meV": -0.7}, {"pair": "Co–Co", "distance_Å": 9.82, "neighbours": 1, "spins": "parallel", "J_meV": -0.2}]}, "structure": {"cell": {"a": 8.398, "b": 3.782, "c": 9.478, "beta": 113.43}, "sites": [["K", "2e", 0.2302, 0.25, 0.2546], ["Co", "2e", 0.0832, 0.25, 0.6], ["Rh", "2e", 0.6739, 0.25, 0.1535], ["Se", "2e", 0.127, 0.25, 0.8614], ["Se", "2e", 0.53, 0.25, 0.8694], ["Se", "2e", 0.768, 0.25, 0.4488]], "relaxed_in": "r²SCAN", "starting_structure": "a calculated one from the Alexandria database"}, "ground_state": {"method": "r²SCAN", "program": "dft", "energy_above_hull_meV_per_atom": 2, "magnetic_order": "antiferromagnetic"}, "notes_on_the_results": {"notes": ["With all its spins parallel, the crystal lies 68 meV per spin above this order in r²SCAN, which is far more than in the model. So its spins don't follow the model, and none of these values can be relied on.", "In this calculation it is an insulator. The moment on Se1 (0.15 μB) counts as induced, and not as a spin. Induced moments are by Hirshfeld's partitioning.", "All of one atom's couplings add up to: Co +93.0 meV. In such a sum each counts as positive where it favours this order. The model fades them out between 7 and 14 Å, and each sum is of the faded ones, though the chief couplings are given whole. Pairs that the crystal's symmetry relates have different couplings in this order, which no Heisenberg model on a rigid lattice would give. One cause may be that the order strains the cell, so that the pairs' lengths differ from those listed by up to 0.19 Å. The couplings are therefore averaged for all but the magnons, and then add up to: Co +13.7 meV. In the model, parallel spins lie 8.3 meV per spin above this order, with the structure held.", "Cooled in UppASD, the model ends in a spiral or canted state, 0.63 meV per spin below this order. That gain is 8.4% of the cooled state's energy. In that state the Co–Co pairs at 2.65 Å that are opposed in this order have a mean cosine of +0.22, and the Co–Co pairs at 2.65 Å that are parallel in this order have a mean cosine of +0.22.", "In a classical Monte Carlo (UppASD) the cooled state orders at 9.8 K, against 58 K in mean field. Since that state isn't the collinear order that was calculated, neither of its temperatures is given as a value. Couplings from small turns may not hold so far from the calculated order, so they suggest only that turning some spins would lower it. Its couplings of over a twentieth of the strongest join the spins only into chains. The Monte Carlo's figure then rests on what little holds the order together, and on the shape of the sample that was simulated, so it isn't given as a value. Whether and where the real crystal orders would also depend on quantum fluctuations and on the anisotropy, which is left out.", "The response is on a k-mesh of 60 points, with a smearing of 0.05 eV.", "The remaining notes are on the crystal's structure and ground state.", "In its magnetic order, a distortion strains the crystal by up to 1.0% and shifts atoms by up to 0.08 Å, which is averaged out in the structure that is given."]}, "run_times": {"this_property": ["r²SCAN single point (24 atoms, 36 k-points, spin-polarised, light settings): 23 s on 16 vCPUs (Intel Xeon).", "r²SCAN single point with exchange couplings (24 atoms, 60 k-points, spin-polarised): 7.6 min on 16 vCPUs (Intel Xeon).", "UppASD, classical Heisenberg Monte Carlo temperature scan with the model's ground state and spin waves (4 spins and 152 couplings per cell, supercells of some thousands of spins): 2.0 min on 2 vCPUs (AMD EPYC).", "Together these used 2.2 vCPU-hours."]}}